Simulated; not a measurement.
{"step": "AlH(CH3)2I* + Cu* → AlH(CH3)I* + Cu(CH3)*", "face": "θ-CuAl₂(101)", "about": "Part of a network of reactions for the thermal atomic layer deposition of CuAl2 on itself. The slab was cut from the crystal at rev-vdW-DF2's lattice (a = 6.044, c = 4.870 Å), and is 6.3 Å thick, with its lowest 42% of atoms held and Al and Cu outermost. In rev-vdW-DF2 its surface energy is 20% above that of the lowest face that was tried, (001), at chemical potentials midway between those of the film's equilibria with its two neighbouring solids. In rev-vdW-DF2's tests of this slab with Cl, CO and an adatom, a finer k-mesh than the energies' moved an energy of adsorption by up to 0.03 eV (2.5%), a wider cell (where the site was the same) by 0.01 eV (1.1%), and more held layers by 0.11 eV (10.4%), where the percentages are of those energies' mean size. By rev-vdW-DF2's static energies this ending would take up more Al even at the film's Al-poor limit, so a lone fragment here binds to a face that would probably be partly covered. The film is taken to be this form of the crystal, though it may grow in another, or be amorphous.", "method": "Plane-wave PAW DFT in our DFT code. rev-vdW-DF2 made the structures and vibrations, from starts that learned potentials proposed, and r²SCAN+rVV10, optB88-vdW and RPBE are single points on those structures. optB88-vdW is close kin to rev-vdW-DF2, so their agreement shows little, and RPBE has no dispersion, so it binds large fragments too weakly. A star marks what is adsorbed. Each fragment is alone in its cell on a clean face, where a film that grows is crowded and rough. Energies are electronic, with no zero-point energy unless they say so. The slab is Al48Cu24, with its lowest 30 atoms held, in a cell of 1.41 nm² by 25 Å, with a dipole correction. Its k-mesh is 2×2 shifted for structures and 3×3 shifted for energies, which are extrapolated from a Gaussian smearing of 0.2 eV. Each energy had a search for lower electronic states. rev-vdW-DF2's also tested for a magnet, and the other methods have spin only where it found one. Wavenumbers are with the slab held still, so by the reduced mass the stretch of a bond to one of its atoms is too low, by up to about half where that atom is much the lighter. Reactants and products are each at their lowest found, and apart, from runs that aren't among those timed here. Atoms count as bonded within 1.22 times the sum of their covalent radii plus 0.1 Å, and hollows of different stacking aren't told apart.", "search": "The learned potential PET-MAD began 36 scans and 80 guesses with the bonds half made, and refined the lowest. Another learned potential climbed from 32 copies of the lowest tops. A second search began from a low pose of AlH(CH3)2I* that DFT had relaxed. DFT tried 4 of the lowest paths, and a lower one may exist. Moves between sites and conformers are taken to be faster than the step. One calculator jumped between all these structures, which is the likely cause of any warning on its trajectory's energy.", "known_errors": ["Against 15 barriers of small molecules on Ru, Rh, Ir and NiAl, derived from measurements (three are those of functionals that match molecular beams, one of them RPBE), the mean absolute error was 0.41 eV (46% of the mean size) in rev-vdW-DF2, 0.50 (55%) in r²SCAN+rVV10, 0.35 (39%) in optB88-vdW and 0.16 (18%) in RPBE. On average rev-vdW-DF2 put the 7 from the gas 0.56 eV (77%) too low, the 5 splittings on the surface 0.29 eV (31%) too low and the 3 recombinations 0.28 eV (22%) too high. In rev-vdW-DF2, 29 differences between them of over 0.2 eV (0.87 on average) were 58% off, and 86% had the right sign. So rev-vdW-DF2 missed our pass mark (0.2 eV and 25%, with differences under 50% off and 85% right in sign). RPBE met it. Trends between faces are barely tested. No measured case had a halogen, a precursor or a large ligand, or was on Mo or a silicide.", "In all 26 whole reactions that were checked against tabulated enthalpies (of metal halides, carbonyls and RuO₄), all four methods put the way from the gaseous precursor to the film too far uphill, by a mean 1.6 to 1.9 eV a molecule (47% to 57% of the mean size). Their spread doesn't show this error, and how it's shared among the steps is unknown.", "A random 162 steps were searched again on PET-MAD alone, about three times as hard and from another seed. In rev-vdW-DF2 its top was over 0.1 eV lower (about 14% of a typical barrier) in 24, and that much higher in 11. Only 10 of the lower ones were converged saddles that lead to the products, and those were at most 0.5 eV lower.", "As a test of the program alone, VASP made r²SCAN+rVV10 single points on the same structures for 1099 steps of smaller fragments without spin. Its barriers differed from our DFT code's by a mean 0.004 eV (0.6% of their mean size), and by at most 0.03."], "outcome": "On the lowest proposed path DFT couldn't converge this step's saddle, so the barrier is only an estimate, which may be too high or too low. The top is no stationary point: DFT relaxed it with its reacting coordinates held where PET-MAD's path was highest, and with springs on any other bond within the adsorbate that was about to part. ", "reaction_energy_eV": {"rev-vdW-DF2": 0.27, "r²SCAN+rVV10": 0.27, "optB88-vdW": 0.31, "RPBE": 0.36, "range": "0.09 eV, 30% of their mean size (0.04 eV without RPBE)", "signs": "agree"}, "in_rev-vdW-DF2": {"apart": {"AlH(CH3)2I*": "Al to 1 Al and 1 Cu; H to 1 Al and 1 Cu; I to 1 Al and 1 Cu", "Cu*": "Cu to 5 Al and 1 Cu", "AlH(CH3)I*": "Al to 2 Al and 1 Cu; H to 1 Al; I to 1 Al and 1 Cu", "Cu(CH3)*": "Cu to 5 Al and 1 Cu; C to 1 Al"}, "at_the_top": {"bonds_to_the_slab_Å": {"Al1–Cu(s)": [2.54], "Al1–Al(s)": [2.69, 2.85], "H10–Al(s)": [1.78], "I11–Al(s)": [2.79], "Cu12–Al(s)": [2.53, 2.54, 2.58, 2.6], "Cu12–Cu(s)": [2.56]}, "own_bonds_Å": {"Al1–C6": 1.96, "Al1–H10": 1.71, "Al1–I11": 3.13, "Al1–Cu12": 2.77, "C2–Cu12": 1.98}, "bader_charge_e": -1.36, "bader_charges_e": {"Al1": 1.83, "C2": -0.35, "C6": -0.71, "I11": -0.64, "Cu12": -0.67}, "work_function_eV": {"clean": 4.6, "with_it": 4.58}, "d_band_centre_of_the_bonded_atoms_when_clean_eV": -3.3, "largest_move_of_a_slab_atom_Å": 0.29, "wavenumbers_cm-1": "92i 1i 25 49 77 88 99 102 115 138 140 152 162 187 207 483 606 629 652 658 677 720 1139 1158 1166 1234 1386 1396 1397 1417 2906 2937 2980 2985 3022 3028", "structure_Å": "Al1 0.00 0.00 1.74; C2 -2.70 0.93 2.35; H3 -3.77 1.18 2.44; H4 -2.58 -0.12 2.68; H5 -2.16 1.58 3.06; C6 0.35 0.44 3.61; H7 -0.34 -0.09 4.28; H8 0.24 1.52 3.78; H9 1.38 0.14 3.88; H10 -1.06 -1.10 0.97; I11 0.79 -2.99 2.18; Cu12 -2.01 1.51 0.59; Al(s) -0.64 -0.83 -0.74; Cu(s) 0.41 1.53 -0.25; Al(s) 2.18 -0.18 -0.10; Al(s) -0.75 -3.95 0.06; Al(s) -1.64 1.60 -1.91; Al(s) -3.65 3.12 -0.63; Al(s) -0.90 3.71 -0.04; Al(s) -3.89 -0.13 -0.02"}}, "notes": ["Past the top further bonds part, to give AlH(CH3)* + Cu(CH3)* + I*, so the path doesn't end at the equation's products, and any backward rate follows only from detailed balance."], "doubts": ["Some of these results are doubtful; see the notes after them."], "notes_on_the_results": {"doubts": ["AlH(CH3)2I* is 0.22 eV higher in rev-vdW-DF2 in the lowest pose found with no bond past the usual limit."]}, "run_times": ["a search for a fragment's poses with the learned potential PET-MAD (83 atoms): 919 s on 16 vCPUs (Intel Xeon).", "a search for a step's saddles with the learned potential PET-MAD, 2 runs (84 atoms): 2,881 to 3,501 s each on 16 vCPUs (AMD EPYC, Intel Xeon).", "rev-vdW-DF2 search for a saddle and its ends in our DFT code, with the learned potential PET-MAD choosing the steps, 2 runs (84 atoms): 4,437 to 6,870 s each on 16 vCPUs (AMD EPYC, Intel Xeon).", "rev-vdW-DF2 relaxation of a slab in our DFT code (72 atoms): 53 s on 16 vCPUs (Intel Xeon).", "rev-vdW-DF2 single point on a slab in our DFT code, with a search for lower electronic states, 3 runs (72 to 84 atoms): 18 to 295 s each on 16 vCPUs (AMD EPYC, Intel Xeon).", "r²SCAN+rVV10 single point on a slab in our DFT code, with a search for lower electronic states, 2 runs (72 to 84 atoms): 216 to 322 s each on 16 vCPUs (Intel Xeon).", "optB88-vdW single point on a slab in our DFT code, with a search for lower electronic states, 2 runs (72 to 84 atoms): 32 to 151 s each on 16 vCPUs (Intel Xeon).", "RPBE single point on a slab in our DFT code, with a search for lower electronic states, 2 runs (72 to 84 atoms): 27 to 31 s each on 16 vCPUs (AMD EPYC).", "searches for saddles and their ends with a learned potential, and not DFT (84 atoms): 50 s on one shared H100.", "rev-vdW-DF2 relaxation of a held top in our DFT code, with the learned potential PET-MAD choosing the steps (84 atoms): 62 s on 16 vCPUs (AMD EPYC).", "rev-vdW-DF2 force constants of an adsorbate by finite differences in our DFT code, 2 runs (84 atoms): 602 to 800 s each on 16 vCPUs (AMD EPYC, Intel Xeon)."]}